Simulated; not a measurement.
{"formula": "TiNb3C4", "space_group": "Cmmm", "property": "Bader charges", "method": {"name": "r²SCAN, with Bader's analysis of the density", "program": "our DFT code", "known_error": "In our tests on over 100 crystals, our DFT code's and VASP's mean charges of an element differed by 0.01 e in the median, and by about 0.3 e at most, in perchlorates, where our DFT code's match a calculation with all the electrons."}, "notes": ["A Bader charge is not an oxidation state: in a salt it's usually smaller, and in an alloy it also counts how the atoms share the space.", "Our own script averages the atoms' charges, and gives any maximum of the density on a bond between two like atoms of a non-metal or metalloid to those atoms.", "Electrons between the atoms, as in an electride, count as an atom's unless the density has a maximum there."], "structure": {"cell": {"a": 6.293, "b": 8.89, "c": 3.143}, "sites": [["Ti", "2a", 0, 0, 0], ["Nb", "2b", 0.5, 0, 0], ["Nb", "4f", 0.25, 0.25, 0.5], ["C", "4h", 0.2458, 0, 0.5], ["C", "4i", 0, 0.2477, 0]], "relaxed_in": "r²SCAN", "starting_structure": "a calculated one from the Alexandria database"}, "values": {"mean_charges_e": {"Ti": 1.77, "Nb": 1.86, "C": -1.84}, "mean_basin_volumes_Å3": {"Ti": 8.0, "Nb": 10.7, "C": 11.9}}, "ground_state": {"method": "r²SCAN", "program": "our DFT code", "energy_above_hull_meV_per_atom": 1, "magnetic_order": "none"}, "run_times": {"this_property": ["Our DFT code, r²SCAN single point with Bader charges (8 atoms, 960 k-points): 17 s on 4 vCPUs (AMD EPYC)."]}}